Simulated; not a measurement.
{"formula": "SrCuP", "space_group": "P6_3/mmc", "property": "Bader charges", "method": {"name": "r²SCAN, with Bader's analysis of the density", "program": "our DFT code", "known_error": "In our tests on over 100 crystals, our DFT code's and VASP's mean charges of an element differed by 0.01 e in the median, and by about 0.3 e at most, in perchlorates, where our DFT code's match a calculation with all the electrons."}, "notes": ["A Bader charge is not an oxidation state: in a salt it's usually smaller, and in an alloy it also counts how the atoms share the space.", "Our own script averages the atoms' charges, and gives any maximum of the density on a bond between two like atoms of a non-metal or metalloid to those atoms.", "Electrons between the atoms, as in an electride, count as an atom's unless the density has a maximum there."], "caution": "The crystal's structure or ground state is in some doubt; see the notes after the results.", "values": {"mean_charges_e": {"Sr": 1.42, "Cu": -0.06, "P": -1.35}, "mean_basin_volumes_Å3": {"Sr": 18.2, "Cu": 17.0, "P": 26.9}}, "structure": {"cell": {"a": 4.104, "c": 8.514}, "sites": [["Sr", "2a", 0, 0, 0], ["Cu", "2c", "1/3", "2/3", 0.25], ["P", "2d", "1/3", "2/3", 0.75]], "relaxed_in": "r²SCAN", "starting_structure": "a calculated one from the Materials Project"}, "ground_state": {"method": "r²SCAN", "program": "our DFT code", "energy_above_hull_meV_per_atom": 0, "magnetic_order": "none"}, "notes_on_the_results": {"notes": ["The remaining notes are on the crystal's structure and ground state.", "The ground state's bands, in r²SCAN, touch or overlap only slightly, and that functional can close a real gap."]}, "run_times": {"this_property": ["Our DFT code, r²SCAN single point with Bader charges (6 atoms, 864 k-points): 7 s on 4 vCPUs (AMD EPYC)."]}}